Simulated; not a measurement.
{"formula": "Na2LiMgH5", "space_group": "Cmc2_1", "property": "relaxed structure and formation energy", "method": {"name": "r²SCAN", "program": "dft", "known_error": "On compounds other than oxides and halides in our tests, it missed measured formation enthalpies by 0.06 eV per atom and volumes by 1.6% on average. Its competing phases and elements may have used any of our builds. Put on one zero, their energies agreed within 0.13 meV per atom in nine of ten, but about one magnetic run in fifty ended in another state."}, "notes": ["A learned potential took the relaxation's first steps, and DFT finished it. No distortion of lower symmetry was looked for, except any that an order of spins or orbitals brings, so the crystal may be unstable against one.", "The hull is built from a list of measured and predicted phases of these elements, in the same method. Most of those were relaxed by a learned potential and then loosely by DFT, which in a few left the potential's cell as it was.", "The formation energy leaves out zero-point energy, which matters with so much hydrogen.", "A label such as Na1 counts that element's sites, in the structure's order.", "The formation energy is relative to bcc Na, bcc Li, hcp Mg and H₂ molecules.", "Our list of phases has no other structure of this formula, so none was compared.", "The gap in r²SCAN is typically 20 to 30% too narrow, by our tests."], "structure": {"cell": {"a": 3.239, "b": 12.491, "c": 10.392}, "sites": [["Na", "4a", 0, 0.1024, 0], ["Na", "4a", 0, 0.1527, 0.3815], ["Li", "4a", 0, 0.2275, 0.6497], ["Mg", "4a", 0, 0.458, 0.2181], ["H", "4a", 0, 0.0618, 0.6341], ["H", "4a", 0, 0.2774, 0.0182], ["H", "4a", 0, 0.3085, 0.2669], ["H", "4a", 0, 0.3879, 0.6695], ["H", "4a", 0, 0.499, 0.8918]], "relaxed_in": "r²SCAN", "before_relaxation": {"source": "a calculated one from the Alexandria database", "space_group": "Cmc2_1", "cell": {"a": 3.23, "b": 12.569, "c": 10.119}, "sites": [["Na", "4a", 0, 0.1105, 0], ["Na", "4a", 0, 0.1482, 0.3925], ["Li", "4a", 0, 0.2259, 0.6631], ["Mg", "4a", 0, 0.4603, 0.2229], ["H", "4a", 0, 0.0617, 0.6383], ["H", "4a", 0, 0.2827, 0.033], ["H", "4a", 0, 0.3112, 0.2846], ["H", "4a", 0, 0.3849, 0.6771], ["H", "4a", 0, 0.4976, 0.9024]]}}, "values": {"formation_energy_eV_per_atom": -0.276, "energy_above_hull_meV_per_atom": 58, "cohesive_energy_eV_per_atom": 2.18, "band_gap_eV": 3.28, "gap_is_direct": false, "least_direct_gap_eV": 3.31, "density_g_per_cm3": 1.3, "volume_Å3_per_atom": 11.68, "magnetic_order": "none", "dimensions_of_bonding": 3, "is_polar": true, "nearest_neighbours_Å": {"Mg–H": 1.86, "Li–H": 2.01, "Na–H": 2.19}, "neighbours": {"Na1": "6 H at 2.19 to 2.48 Å", "Na2": "8 H at 2.28 to 2.86 Å", "Li": "6 H (1 at 2.01, 3 at 2.08 and 2 at 2.12 Å) [LiH₆ octahedron, angles 77 to 103°]", "Mg": "5 H at 1.86 to 1.99 Å [MgH₅ trigonal bipyramid]", "H1": "2 Mg at 1.86 Å (122° apart), 1 Li at 2.08 Å and 2 Na at 2.48 and 2.86 Å", "H2": "2 Li at 2.12 Å and 3 Na (1 at 2.19 and 2 at 2.32 Å)", "H3": "1 Mg at 1.94 Å, 2 Li at 2.08 Å and 1 Na at 2.28 Å", "H4": "1 Mg at 1.99 Å, 1 Li at 2.01 Å and 4 Na (2 at 2.40 and 2 at 2.78 Å)", "H5": "1 Mg at 1.88 Å and 4 Na (2 at 2.36 and 2 at 2.50 Å)"}, "shortest_distances_of_other_pairs_Å": {"Li–Mg": 2.92, "Na–Li": 2.94, "Na–Na": 3.24, "Li–Li": 3.24, "Mg–Mg": 3.24, "Na–Mg": 3.32}, "lowest_mixture_of_other_formulas": [{"formula": "NaMgH3", "space_group": "Pnma", "share_of_atoms": 0.556, "formation_energy_eV_per_atom": -0.299, "structure_is_from": "the Materials Project"}, {"formula": "LiH", "space_group": "Fm-3m", "share_of_atoms": 0.222, "formation_energy_eV_per_atom": -0.468, "structure_is_from": "the Materials Project"}, {"formula": "NaH", "space_group": "Fm-3m", "share_of_atoms": 0.222, "formation_energy_eV_per_atom": -0.288, "structure_is_from": "the Materials Project"}], "energy_above_that_mixture_meV_per_atom": 58}, "notes_on_the_results": {"notes": ["Through its 6 H, Na1 shares a face with 1 Na, edges with 3 Na, 2 Li and 2 Mg, and corners with 6 Na (Na–H–Na 109 to 170°), 1 Li and 2 Mg. Through its 8 H, Na2 shares faces with 3 Na and 1 Li, edges with 1 Na, 2 Li and 2 Mg, and corners with 6 Na, 2 Li and 3 Mg. Through its 6 H, Li shares a face with 1 Na, edges with 4 Na, 2 Li and 2 Mg, and corners with 3 Na and 1 Mg. Through its 5 H, Mg shares edges with 4 Na and 2 Li, and corners with 5 Na, 1 Li and 2 Mg (Mg–H–Mg 122°).", "No moments survive from a start with parallel spins.", "The band gap is indirect, from a point near k = (0.44, 1, 0) to a point near k = (0.52, 0, 0). At their nearest, the two edges' k-points lie 0.07 Å⁻¹ apart. The least direct gap lies at a point near k = (0.52, 0, 0). Here k is in the reciprocal axes of the conventional cell."]}, "run_times": {"relaxation_and_ground_state": ["The learned potential PET-MAD, first guess at the structure, which DFT may not use (18 atoms): 11 s on 4 vCPUs (AMD EPYC).", "r²SCAN single point, 2 runs (18 atoms): 21 s (81 k-points, spin-polarised) and 33 s (180 k-points) on 4 vCPUs (Intel Xeon).", "r²SCAN relaxation (18 atoms, 81 k-points, 7 steps): 9 s on 16 vCPUs (Intel Xeon).", "r²SCAN single point with band energies (18 atoms, 81 k-points, bands at 85 k-points): 9 s on 16 vCPUs (Intel Xeon).", "r²SCAN single point with band energies (18 atoms, 81 k-points, bands at 33 k-points): 23 s on 4 vCPUs (Intel Xeon).", "Together these used 11 vCPU-minutes."]}}